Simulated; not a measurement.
{"formula": "BeAl2SiN4", "space_group": "I-42m", "property": "point defect", "of": {"defect": "P on Si's site"}, "method": {"name": "HSE06 supercell at one k-point, with the atoms held where r²SCAN left them after a search in PBEsol, and corrected for its size", "program": "VASP 6.6.1, with our DFT code for the band gap and the permittivities, and pydefect 0.10.1 for the correction", "known_error": "Twenty donors' levels were 0.13 eV from measured ones on average, but the eight deeper than 0.1 eV were 0.3 off and the worst 1.2."}, "notes": ["Charges from +1 to −1 were calculated, in a supercell of 96 atoms whose images lie 9.9 Å apart. There, at one mean-value k-point, away from Γ, VASP relaxed ten defect structures with PBEsol, and then, with r²SCAN, the best at each charge that the defect held. A relaxation stops, often at its first step in the second functional, once it is predicted to gain under 4 meV more in the first or 8 meV in the second, and that gain is counted. One that runs out of steps may have up to 50 meV left. The size correction (after Kumagai and Oba) uses a static permittivity of 8.1 to 8.8 by axis.", "Only the nearest neighbours are listed, so longer bonds may be left out.", "The remaining notes are on the crystal's structure and ground state.", "The gap in r²SCAN is typically 20 to 30% too narrow, by our tests."], "caution": "Some of these results are doubtful; see the notes after them.", "values": {"host_band_gap_eV": 4.69, "stable_charges": [1, 0], "transition_levels": [{"charges": "+1/0", "above_valence_band_eV": 4.62, "below_conduction_band_eV": 0.07, "kind": "shallow donor"}]}, "structure": {"cell": {"a": 4.22, "c": 8.446}, "sites": [["Be", "2a", 0, 0, 0], ["Al", "4d", 0, 0.5, 0.25], ["Si", "2b", 0, 0, 0.5], ["N", "8i", 0.2435, 0.2435, 0.3831]], "relaxed_in": "r²SCAN", "starting_structure": "a calculated one from the Alexandria database"}, "ground_state": {"method": "r²SCAN", "program": "our DFT code", "energy_above_hull_meV_per_atom": 50, "magnetic_order": "none"}, "notes_on_the_results": {"notes": ["VASP then ran HSE06 on two of the defect's structures and on the perfect cell, with the atoms held. Those are the states that were stable in r²SCAN or might become so, and the hybrid hasn't tested any other charge. The valence-band top is the perfect cell's highest level, moved by r²SCAN's step from its k-point to the true top, and the gap of 4.7 eV is HSE06's by our DFT code.", "As the Fermi level rises through the gap, the defect's charge goes from +1 to 0. (+1/0) is shallow: no deeper state of its electron was found, and a hydrogen-like model with a calculated band mass of 0.38 free-electron masses binds it by roughly 0.07 eV. No negative state was found to be stable in the gap.", "Counting from the valence-band top, the study from r²SCAN's energies, in the same gap, has (+1/0) shallow, about 0.07 eV from the conduction-band bottom by a hydrogen-like model.", "At a charge of +1, it has 4 N at 1.67 Å, where Si had 4 N at 1.76 Å.", "In HSE06 some of the charge is in a band at a charge of 0, so that state is left out.", "These further numbers aren't settled. A state at a charge of 0 isn't counted, since some of the charge is in a band. If it is counted, then by HSE06's own states, at +1 and 0, (+1/0) lies 0.37 eV inside the conduction band. The energy of so spread an electron depends on the cell. At its one k-point, the perfect crystal's lowest empty level lies 0.84 eV above the conduction-band bottom, and the electron gains up to 0.14 eV by exchange with itself.", "A shallow level's depth isn't the hybrid's own, since the model takes its mass and permittivity from the study in r²SCAN. HSE06 often makes so wide a gap too narrow, by a few tenths of an eV or, in the widest, by over 2 eV, so levels may lie further from one edge or both than is given, and one just inside the true gap may be missed."]}, "run_times": {"this_property": ["Our DFT code, r²SCAN single point (8 atoms, 128 k-points): 5 s on 4 vCPUs (Intel Xeon 6975P-C).", "Our DFT code, HSE06 single point with band energies (8 atoms, 75 k-points, bands at 1 k-point): 6 s on 16 vCPUs (Intel Xeon Platinum 8488C).", "Our DFT code, r²SCAN single point with band energies (8 atoms, 245 k-points, bands at 4 k-points): 7 s on 4 vCPUs (Intel Xeon Platinum 8259CL).", "Our DFT code, r²SCAN DFPT Γ-point phonons, permittivity and Born charges with their ground state (8 atoms, 128 k-points, further k-points of its own for the field's response): 20 s on 4 vCPUs (Intel Xeon Platinum 8124M).", "pydefect, finite-size charge corrections, 13 runs: 2 to 5 s each on 4 vCPUs, summing to 32 s.", "Its runs, timed or not, include those on the perfect crystal, and the semilocal search for the defect's structures."]}}